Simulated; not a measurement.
{"conductor": "NiAl (CsCl type)", "space_group": "Pm-3m (221)", "shape": "a free-standing wire along [100]", "atoms_in_the_bare_cut's_repeat": "Al2Ni2", "nominal_diameter_nm_at_r²SCAN's_lattice": 0.46, "series": ["The wires of NiAl (CsCl type) along [100]"], "about": "The ballistic conductance counts the channels that are open along the current, with the atoms at rest. It's the most that this perfect periodic structure could pass, with ideal contacts, and isn't a resistivity: a real line conducts far less once it's longer than a mean free path, and roughness can scatter its surface's states most.", "method": "Plane-wave PAW DFT in VASP, in r²SCAN, PBEsol and RPBE, at 450 eV, with the datasets Al and Ni, about 11 Å of vacuum and no dipole correction. The structure is r²SCAN's, and in PBEsol and RPBE it's scaled evenly to that method's own bulk volume, without being relaxed again. The self-consistent run, which gives the work function, has a Gaussian smearing of 0.06 eV, and k-points that span 60 Å or more. In its fixed potential we took the bands and their slopes at 97 k-points in r²SCAN, on a mesh that is 6 times as fine near the Fermi level. Our own script then continued each level linearly across its cell of that mesh, found the chemical potential at 300 K, and averaged the number of open channels over the electrons' energies. The bulk's values are calculated likewise, along the same direction. The nominal diameter and cross-section are those of a cylinder that holds the conductor's atoms at the bulk's mean volume for an atom. The excess energy is at 0 K, over as much of the bulk crystal as its atoms make. 1 fΩ m² is 10⁻¹⁵ Ω m², and one quantum is 77.5 µS.", "structure_found_by": "Of the round cuts of about this diameter through the crystal, we took the one that breaks the fewest bonds for its girth and keeps near the formula, by a count of bonds and not by DFT. It keeps r²SCAN's bulk lattice along its axis, in the shortest repeat. PBEsol relaxed all its atoms, both as cut and from a shaken start with no symmetry. The shaken one ended no lower, to within 4 meV, so r²SCAN then relaxed the other. Longer repeats and other packings weren't searched, so it needn't be the lowest form, and a real wire might reconstruct or break up. r²SCAN's relaxation has 0.1 eV of smearing, and k-points that span 40 Å or more. With those it also tried a start with parallel moments and one with mixed signs. The cell is 0.013 eV lower with moments, so it was relaxed again with them, and the other methods start from those. Each method's final run also started from larger moments, whose state is taken, with no further relaxation, if it's over 3 meV lower. r²SCAN was also searched again with its final run's settings, from parallel and mixed moments, and the lowest settled state is taken if it's over 3 meV lower, in that method alone and with no further relaxation. Another magnetic order may be lower still.", "tests": "Our sums gave free electrons' exact conductance within 1% in one, two and three dimensions, but they can miscount at a node or a small gap, usually upwards, unless the mesh there is very fine. Several metals' bulk conductances are within about 1% of those that a second code, our DFT code, gave by another method, and CoSi's and CuAl2's within 3%. A finer mesh moved most tested bulks' by at most about 1%. In six wires, of Cu, Ru, Mo, NiAl, CoSi and NbAs, a cutoff of 600 eV, 5 Å more vacuum or denser k-points in the self-consistent run moved r²SCAN's conductance by at most 1.3%, its excess energy by 0.2% and its work function by 0.09 eV (2%). Two other settings matter more. ", "lab_check": "The conductance hasn't been checked against measurements. The work functions missed our check, on 24 clean faces of ten elements, in films of 1.5 nm or more, against Derry, Kern and Worth's recommended values (as arXiv:1902.07811 quotes them). On average r²SCAN's were 0.28 eV (5.9%) off, PBEsol's 0.20 eV (4.2%) and RPBE's 0.41 eV (8.7%), mostly too low, where our mark was 5%. Their changes between faces were 38 to 43% off, against a mark of 35%, though about 89% had the right sign.", "doubts": ["Some of these results are doubtful; see the notes after them."], "results": {"r²SCAN": {"ballistic_conductance_along": {"[100]": {"in_quanta_of_2e2_over_h": 3.59, "per_area_of_the_cross_section_per_fOhm_m2": 1.7, "the_bulk's_per_fOhm_m2": 0.988, "over_the_bulk's": 1.72, "quanta_with_the_chemical_potential_shifted_by_eV": {"-0.2": 2.87, "-0.1": 3.42, "+0.1": 4.26, "+0.2": 4.06}, "percent_in_the_up_spin": 57, "conductivity_over_the_bulk's_if_all_states_had_one_lifetime": 1.32}}, "density_of_states_at_the_chemical_potential_per_eV_and_atom_of_the_conductor": 0.705, "the_bulk's_density_of_states": 0.391, "work_function_eV": 4.12, "excess_energy_eV_per_atom": 1.587, "excess_energy_per_nominal_surface_J_m2": 2.48, "moments_in_the_atoms'_spheres_muB": {"least": 0.01, "most": 0.14, "sum": 0.3}}, "PBEsol": {"lengths_scaled_by": 1.0003, "ballistic_conductance_along": {"[100]": {"in_quanta_of_2e2_over_h": 4.32, "per_area_of_the_cross_section_per_fOhm_m2": 2.04, "the_bulk's_per_fOhm_m2": 0.995, "over_the_bulk's": 2.05, "quanta_with_the_chemical_potential_shifted_by_eV": {"-0.2": 2.18, "-0.1": 3.29, "+0.1": 4.88, "+0.2": 4.89}, "percent_in_the_up_spin": 57, "conductivity_over_the_bulk's_if_all_states_had_one_lifetime": 1.41}}, "density_of_states_at_the_chemical_potential_per_eV_and_atom_of_the_conductor": 1.16, "the_bulk's_density_of_states": 0.401, "work_function_eV": 4.1, "excess_energy_eV_per_atom": 1.604, "excess_energy_per_nominal_surface_J_m2": 2.5, "moments_in_the_atoms'_spheres_muB": {"least": 0.01, "most": 0.05, "sum": 0.12}}, "RPBE": {"lengths_scaled_by": 1.0186, "ballistic_conductance_along": {"[100]": {"in_quanta_of_2e2_over_h": 3.97, "per_area_of_the_cross_section_per_fOhm_m2": 1.81, "the_bulk's_per_fOhm_m2": 0.966, "over_the_bulk's": 1.87, "quanta_with_the_chemical_potential_shifted_by_eV": {"-0.2": 2.27, "-0.1": 3.24, "+0.1": 4.7, "+0.2": 4.88}, "percent_in_the_up_spin": 60, "conductivity_over_the_bulk's_if_all_states_had_one_lifetime": 1.34}}, "density_of_states_at_the_chemical_potential_per_eV_and_atom_of_the_conductor": 1.04, "the_bulk's_density_of_states": 0.425, "work_function_eV": 3.95, "excess_energy_eV_per_atom": 1.315, "excess_energy_per_nominal_surface_J_m2": 1.98, "moments_in_the_atoms'_spheres_muB": {"least": 0.02, "most": 0.07, "sum": 0.18}}}, "agreement_on_the_conductance_per_area": {"[100]": {"range_across_methods_as_percent_of_their_mean": 19, "it_is": "above the bulk's in every method"}}, "inside_the_wire": {"about": "In r²SCAN. The shares of the conductance along [100] weigh each state by its projections on the atoms' spheres, which favour d orbitals.", "a_bond_joins_atoms_of_the_ideal_cut_within_A": 2.97, "percent_of_the_bulk's_bonds_lost": 50, "mean_change_in_a_bond's_length_percent": -2.8, "widest_distance_across_between_nuclei_A": 2.9, "percent_of_atoms_that_lost_a_bond": 100, "percent_of_the_conductance_on_those": 100}, "structure_in_r²SCAN": {"repeat_A": [[2.8616, 0.0, 0.0]], "currents'_directions": {"[100]": [1.0, 0.0, 0.0]}, "atoms_A": [["Ni", 0.0, 3.476, 4.594], ["Al", 1.431, 2.194, 6.019], ["Al", 1.431, 4.756, 6.019], ["Ni", 0.0, 3.474, 7.444]], "their_moments_muB": [0.15, 0.0, 0.0, 0.15]}, "notes_on_the_results": {"doubts": ["The density hadn't fully settled in the relaxation's last step, so the structure and the moments that are listed with it are less sure.", "It has moments in r²SCAN, unlike the bulk in these runs. r²SCAN tends to overestimate a metal's moments, so they may be too large or spurious.", "Its moments gain only 13 meV, on few k-points, and weren't checked on denser ones, which removed some such gains in other wires."]}, "run_times": ["r²SCAN relaxation of a bulk crystal, in VASP, 2 runs (2 atoms): 11 to 27 s each on 16 vCPUs (AMD EPYC).", "r²SCAN bands of a bulk crystal, in VASP (2 atoms): 209 s on 16 vCPUs (AMD EPYC).", "PBEsol relaxation of a bulk crystal, in VASP, 2 runs (2 atoms): 7 to 8 s each on 16 vCPUs (AMD EPYC).", "PBEsol bands of a bulk crystal, in VASP (2 atoms): 84 s on 16 vCPUs (AMD EPYC).", "RPBE relaxation of a bulk crystal, in VASP, 2 runs (2 atoms): 8 to 10 s each on 16 vCPUs (AMD EPYC).", "RPBE bands of a bulk crystal, in VASP (2 atoms): 85 s on 16 vCPUs (AMD EPYC).", "PBEsol relaxation of a wire, in VASP, 2 runs (4 atoms): 19 to 23 s each on 16 vCPUs (AMD EPYC, Intel Xeon).", "r²SCAN relaxation of a wire, in VASP, 2 runs (4 atoms): 39 to 85 s each on 16 vCPUs (AMD EPYC, Intel Xeon).", "r²SCAN single point of a wire, in VASP, 5 runs (4 atoms): 82 to 166 s each on 16 vCPUs (AMD EPYC, Intel Xeon).", "r²SCAN bands of a wire, in VASP (4 atoms): 442 s on 16 vCPUs (AMD EPYC).", "r²SCAN single point of a bulk crystal, in VASP (2 atoms): 51 s on 16 vCPUs (AMD EPYC).", "PBEsol bands of a wire, in VASP (4 atoms): 204 s on 16 vCPUs (AMD EPYC).", "PBEsol single point of a wire, in VASP (4 atoms): 32 s on 16 vCPUs (Intel Xeon).", "PBEsol single point of a bulk crystal, in VASP (2 atoms): 22 s on 16 vCPUs (AMD EPYC).", "RPBE bands of a wire, in VASP (4 atoms): 238 s on 16 vCPUs (AMD EPYC).", "RPBE single point of a wire, in VASP (4 atoms): 35 s on 16 vCPUs (AMD EPYC).", "RPBE single point of a bulk crystal, in VASP (2 atoms): 22 s on 16 vCPUs (AMD EPYC)."]}